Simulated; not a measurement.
{"title": "Selective deposition: the packing of a layer of benzotriazole on bare W(110)", "series": [{"series": "Selective deposition: a layer of benzotriazole on each surface", "what_changes": "the surface"}, {"series": "Selective deposition: a layer of each inhibitor on bare W(110)", "what_changes": "the inhibitor"}], "layer": "a layer of C₆H₅N₃ from benzotriazole, held by N–W and C–W bonds", "equation": "benzotriazole → C₆H₅N₃*", "notation": "A star marks what is bound to the surface.", "method": {"slab": "The slab was cut from the bulk crystal, with 4 atomic layers. The lowest 2 are held at the bulk's places. Its pattern was then repeated in a wider cell. For this record DFT relaxed all but the 42 held atoms of the slab's 84 (W₈₄), in a periodic cell of 12.94 by 12.94 Å at 118° (1.48 nm²) that is 27.5 Å high.", "dft": "Plane-wave PAW DFT, with a cutoff of 510 eV (around which the plane waves fade out), a 2×2 mesh of k-points shifted from Γ by 0.5 and 0.5 of a step, Gaussian smearing of 0.2 eV and a dipole correction. Each gas is one molecule in a box, at the same cutoff. Structures were converged on r²SCAN+rVV10's own forces, nearly always to 0.04 eV/Å, and to 0.1 unless a doubt says otherwise, by our optimiser, in which a learned potential only chooses the next point. Each energy is then a single point with a search for lower electronic states, magnetic ones included. The values in optB88-vdW, rev-vdW-DF2 and RPBE are such single points on r²SCAN+rVV10's structures, and not those methods' own minima or saddles. RPBE has no dispersion term, so can put a state that dispersion binds, as it does a large adsorbed molecule, far too high.", "form": "Its form is the product of a first reaction on the clean face: scission of its N–N bond. Our rule on r²SCAN+rVV10's rates picked it as the likeliest to last, of the forms that were calculated.", "search": "Molecules were added one at a time, from 405 starts in all, which the potential PET-MAD (PET-MAD-S 1.6, learned from r²SCAN without spin), with D3(BJ) added, relaxed and ranked. The molecules could change their sites, and evenly spaced starts were tried too. The best were also annealed from 450 K with a second learned potential. At each listed coverage DFT took a few steps from the best few of each search, and relaxed the lowest. A lower packing may exist."}, "known_errors": ["This method's transition states missed our check against measurements: r²SCAN+rVV10 put 18 of 19, mostly of small molecules on silicon and metals, lower against the gas than experiments do, and was off by 0.38 eV on average (76% of their mean size, or 3.7 decades in a rate at 250 °C), and rev-vdW-DF2 by 0.30 eV (59%). A second check judged r²SCAN+rVV10's mean errors by pass marks that we fixed beforehand. Its measurements are mostly of small molecules, and its desorptions mostly of weakly bound ones, near 200 K. The 55 free-energy barriers to desorption from metals were 22% off, mostly too high, which passes, but is no better than guessing one value for all (rev-vdW-DF2 was 30% off, mostly too low, and misses). Without Au and Ag r²SCAN+rVV10's error is 32%, which would miss. The 31 on bare oxides and graphite were 18% off, which passes (rev-vdW-DF2 was 29% off, and misses). The 20 prefactors of desorption were 1.5 decades off, mostly too high, which only just passes, but is no better than guessing one value for all. The 16 free-energy barriers to a first reaction on metals were 26% off, mostly too low, which misses (rev-vdW-DF2 was 26% off, mostly too low, and misses). The 14 free-energy barriers to a layer's decomposition on metals were 51% off, mostly too high, which misses, and is no better than guessing one value for all (rev-vdW-DF2 was 50% off, and misses). The worst was four times too high, in a perfect layer that left its fragments no free site, and 3 more layers gave no value. The 10 chances that a precursor reacts at a collision were 4.2 decades off, too high in 8, which misses, and is no better than guessing one value for all (rev-vdW-DF2 was 4.0 decades off, too high in 8, and misses). About half of those references are our estimates from the dose that saturates a face, whereas the calculation is for its best site. The 12 chances that H₂ or CH₄ reacts at a collision with a metal were 1.6 decades off, too high in 12, which passes (rev-vdW-DF2 was 1.0 decades off, too high in 10, and passes). The 43 full layers' densities were 27% off, which misses. On metals the outcome was right for 42 of 43 molecules that react on heating, and 18 of 27 that leave whole, which misses. Another 5 of its slowest cases hadn't ended. No rate was checked for a precursor of Mo, Ru or Hf, on a native oxide, or for any precursor on a layer.", "Of 30 random early layers that were searched again, twice as hard and from another seed, 28 (nine on conductors) were compared in r²SCAN+rVV10, as the other two had since been given another form. The full layer's count changed in 10 (36%), by one molecule in seven and by two in three, so its density is rough. At the same coverage the mean energy of adding moved by 0.05 eV on average (4% of its mean size), either way. The first molecule's moved by over 0.1 eV in five, and by 0.69 eV (32%) at most.", "Every molecule takes one form, that of the first on the clean face, and counts only if it lies about as close to the face as that. Later reactions, such as further bonds to the face or cross-links, are left out, as are the barriers to adding each molecule. The cell holds a whole number of molecules, so the density comes in steps of 0.67 per nm². A real layer has disorder and gaps that so small a cell can't show.", "Energies are electronic ones, extrapolated to no smearing, with no zero-point, thermal or entropy terms and no spin–orbit coupling. They hold for this slab and coverage, and the slab's size wasn't varied for this case.", "These are calculated steps on ideal slabs, and no forecast of whether or where a film grows, even where the methods agree. A rule that we built on such steps called 22 of 50 published cases of selective deposition rightly (44%), where always saying “no selectivity” gets 25."], "doubts": ["Some of these results are doubtful; see the notes after them."], "coverages": {"about": "An energy of adding is the equation's, for each molecule that was added since the row before, and is negative where that is favourable. Heights are those of each molecule's top atom above the clean face's four highest heavy atoms. The hidden share and the widest opening (a circle's diameter) are of the molecules' van der Waals spheres, seen from straight above. The spacing is the mean distance to the nearest molecule's foot. Charges are Bader's, for each molecule's largest fragment. All but the energies are r²SCAN+rVV10's.", "in_order": [{"molecules": 0, "per_nm2": 0.0, "dipole_e_Å": 0.07, "work_function_eV": 4.96}, {"molecules": 1, "per_nm2": 0.7, "energy_of_adding_eV": {"r²SCAN+rVV10": -6.11, "rev-vdW-DF2": -5.5, "optB88-vdW": -5.25, "RPBE": -3.11}, "bonds_to_the_face": {"C–W": {"for_each_molecule": 9.0, "mean_Å": 2.43}, "N–W": {"for_each_molecule": 6.0, "mean_Å": 2.14}}, "heights_Å": [2.9], "spacing_Å": 12.9, "hidden_share": 0.3, "widest_opening_Å": 7.4, "charge_e": -2.75, "dipole_e_Å": 0.57, "work_function_eV": 4.34}, {"molecules": 2, "per_nm2": 1.3, "bonds_to_the_face": {"C–W": {"for_each_molecule": 9.0, "mean_Å": 2.42}, "N–W": {"for_each_molecule": 6.0, "mean_Å": 2.14}}, "heights_Å": [2.9, 2.9], "spacing_Å": 7.0, "hidden_share": 0.6, "widest_opening_Å": 6.3, "charge_e": -2.83, "dipole_e_Å": 0.91, "work_function_eV": 3.93}, {"molecules": 3, "per_nm2": 2.0, "is": "the full layer", "bonds_to_the_face": {"C–W": {"for_each_molecule": 7.0, "mean_Å": 2.44}, "N–W": {"for_each_molecule": 6.0, "mean_Å": 2.15}}, "heights_Å": [2.8, 2.9, 4.6], "spacing_Å": 6.6, "hidden_share": 0.83, "widest_opening_Å": 2.2, "charge_e": -2.59, "dipole_e_Å": 1.13, "work_function_eV": 3.67}, {"molecules": 4, "per_nm2": 2.7, "is": "one more than the full layer", "bonds_to_the_face": {"N–W": {"for_each_molecule": 6.2, "mean_Å": 2.16}, "C–W": {"for_each_molecule": 1.2, "mean_Å": 2.46}}, "heights_Å": [4.6, 4.8, 4.8, 5.2], "spacing_Å": 5.5, "hidden_share": 0.9, "widest_opening_Å": 1.8, "charge_e": -2.01, "dipole_e_Å": 1.17, "work_function_eV": 3.62}]}, "full_layer": {"criterion": "By our own criterion the layer is full once further molecules would each gain over 2.0 eV less than the first, on average. That is, roughly and within bounds of our own, how much more weakly a molecule could bind and still be taken up and stay at 200 °C.", "molecules": 3, "per_nm2": 2.0, "count_by_each_method_among_the_listed_coverages": {"r²SCAN+rVV10": 3, "rev-vdW-DF2": 3, "optB88-vdW": 3, "RPBE": 3}}, "values": [{"quantity": "the energy of adding the first molecule", "eV": {"r²SCAN+rVV10": -6.11, "rev-vdW-DF2": -5.5, "optB88-vdW": -5.25, "RPBE": -3.11}, "agreement": "The slab's 3 methods with dispersion agree on the sign, and span 0.86 eV, or 14% of r²SCAN+rVV10's value. RPBE, without dispersion, has the same sign as r²SCAN+rVV10."}, {"quantity": "the mean energy of adding a molecule, up to the full layer", "eV": {"r²SCAN+rVV10": -5.77, "rev-vdW-DF2": -5.22, "optB88-vdW": -5.03, "RPBE": -2.76}, "agreement": "The slab's 3 methods with dispersion agree on the sign, and span 0.74 eV, or 13% of r²SCAN+rVV10's value. RPBE, without dispersion, has the same sign as r²SCAN+rVV10."}], "notes": ["On a 3×3 mesh of k-points, r²SCAN+rVV10 moves the first molecule's energy by -0.05 eV (1%).", "On a 3×3 mesh of k-points, r²SCAN+rVV10 moves the full layer's mean energy by +0.01 eV (0%)."], "structure": {"about": "The full layer as r²SCAN+rVV10 relaxed it, in Å, without the hydrogens on carbon. The vacuum lies along +z.", "cell_in_the_plane": [[12.94, 0.0], [-5.99, 11.47]], "molecules": ["C 5.25 0.82 14.94; C 5.82 -0.51 14.87; C 7.27 -0.59 14.57; C 8.16 0.55 14.65; N 9.59 0.34 14.44; N 9.37 3.05 13.94; N 8.18 3.08 14.70; C 7.53 1.85 14.71; C 6.07 2.00 14.90; H 10.13 0.43 15.30", "C 9.58 8.55 14.93; C 8.99 9.87 14.86; C 7.56 9.94 14.50; C 6.68 8.78 14.64; N 5.25 8.96 14.41; N 5.49 6.23 13.96; N 6.69 6.24 14.70; C 7.33 7.49 14.70; C 8.79 7.36 14.89; H 4.71 8.85 15.26", "C -1.71 5.16 16.49; C -1.37 4.03 15.76; C -0.29 4.10 14.85; C 0.48 5.31 14.73; N 1.85 5.19 14.34; N 1.21 7.86 13.93; N 0.25 7.82 14.91; C -0.10 6.53 15.28; C -1.12 6.38 16.24; H 2.50 5.33 15.12"], "atoms_of_the_face_that_they_are_bonded_to": "W 2.35 3.83 12.69; W 2.15 6.55 12.71; W -0.59 8.13 12.73; W -0.81 10.92 12.76; W 5.08 2.16 12.75; W 4.82 4.84 12.61; W 4.61 7.64 12.78; W 1.91 9.30 12.67; W 7.71 0.48 12.50; W 7.56 3.27 12.69; W 7.30 6.02 12.70; W 4.42 10.37 12.81; W 10.27 1.61 12.82; W 10.04 4.44 12.61; W -3.17 7.15 12.74; W 7.16 8.81 12.50; W 0.04 0.04 12.64; W -0.19 2.69 12.69; W -0.48 5.36 12.62; W -3.27 9.85 12.75"}, "notes_on_the_results": {"doubts": ["Its first molecule's energy is -6.11 eV in r²SCAN+rVV10, where the separate calculation of its reactions on the clean face gave -5.23, at another site or in another pose or cell."]}, "run_times": ["search for a layer's packing with the learned potential PET-MAD and D3(BJ), 7 runs (98 to 182 atoms): 251 to 1,159 s each on 32 vCPUs (AMD EPYC, Intel Xeon).", "r²SCAN+rVV10 relaxation, with the learned potential PET-MAD choosing the steps, 3 runs (84 to 112 atoms): 107 to 255 s each on 16 vCPUs (AMD EPYC).", "r²SCAN+rVV10 single point, with a search for lower electronic states, 10 runs (84 to 182 atoms): 799 to 1,466 s each on 16 vCPUs (AMD EPYC).", "anneals by molecular dynamics, and relaxations with a learned potential, and not DFT, 7 runs (98 to 182 atoms): 53 to 151 s each on one shared H100.", "r²SCAN+rVV10 start of a relaxation, with the learned potential PET-MAD choosing the steps, 34 runs (98 to 182 atoms): 190 to 551 s each on 16 vCPUs (AMD EPYC, Intel Xeon).", "r²SCAN+rVV10 relaxation of a molecule in the DFT code, with the learned potential PET-MAD choosing the steps (14 atoms): 47 s on 8 vCPUs (AMD EPYC).", "r²SCAN+rVV10 single point of a molecule in the DFT code, with a search for lower electronic states (14 atoms): 88 s on 8 vCPUs (Intel Xeon).", "search for a layer's weakest molecule with the learned potential PET-MAD and D3(BJ) (126 atoms): 38 s on 16 vCPUs (Intel Xeon).", "rev-vdW-DF2 single point, with a search for lower electronic states, 5 runs (84 to 140 atoms): 321 to 658 s each on 16 vCPUs (AMD EPYC).", "optB88-vdW single point, with a search for lower electronic states, 5 runs (84 to 140 atoms): 355 to 448 s each on 16 vCPUs (AMD EPYC).", "RPBE single point, with a search for lower electronic states, 5 runs (84 to 140 atoms): 386 to 1,028 s each on 16 vCPUs (AMD EPYC, Intel Xeon).", "rev-vdW-DF2 single point of a molecule in the DFT code, with a search for lower electronic states (14 atoms): 21 s on 8 vCPUs (AMD EPYC).", "optB88-vdW single point of a molecule in the DFT code, with a search for lower electronic states (14 atoms): 37 s on 8 vCPUs (Intel Xeon).", "RPBE single point of a molecule in the DFT code, with a search for lower electronic states (14 atoms): 14 s on 8 vCPUs (AMD EPYC).", "r²SCAN+rVV10 single point, with a search for lower electronic states, 3 runs (84 to 126 atoms): 555 to 874 s each on 32 vCPUs (AMD EPYC)."]}